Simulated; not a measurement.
{"formula": "Sn3Te2Se", "space_group": "Immm", "property": "Mössbauer parameters", "of": {"nucleus": "119Sn"}, "method": {"name": "r²SCAN+rVV10", "program": "dft", "known_error": "These runs use's own PAW data, which differ from the ground state's."}, "notes": ["The parameters are for atoms at rest. Velocities are for the γ ray of 23.87 keV. The splitting has the sign of eQVzz, for the excited level's tabulated quadrupole moment Q of −132 mb (Stone, IAEA, INDC(NDS)-0833, 2021). A site's number counts its element's sites in the structure's order.", "The isomer shift is against CaSnO₃ or SnO₂, from the density at the nucleus by a straight line that is fitted to the measured shifts of 27 sites. How well it ranks similar crystals hasn't been tested.", "Spin–orbit coupling is left out, which can move the gradients at and beside Sn and Te. In our tests it moved some heavy elements' by next to nothing, and Bi's in Bi₂Se₃ by over half.", "The remaining notes are on the crystal's structure and ground state.", "The ground state's two gaps alone don't show whether spin–orbit coupling has inverted the bands."], "caution": "The crystal's structure or ground state is in some doubt; see the notes after the results.", "structure": {"cell": {"a": 4.396, "b": 6.24, "c": 13.161}, "sites": [["Sn", "2a", 0, 0, 0], ["Sn", "4i", 0, 0, 0.3438], ["Te", "4j", 0.5, 0, 0.1712], ["Se", "2d", 0.5, 0, 0.5]], "relaxed_in": "r²SCAN+rVV10", "starting_structure": "a calculated one from the Alexandria database"}, "values": {"sites": {"Sn1": {"isomer_shift_mm_per_s": 3.59, "quadrupole_splitting_mm_per_s": -0.76, "Vzz_1e21_V_per_m2": 9.19, "asymmetry": 0.03, "Vzz_axis": "along b (towards a neighbouring Se)"}, "Sn2": {"isomer_shift_mm_per_s": 3.55, "quadrupole_splitting_mm_per_s": 0.29, "Vzz_1e21_V_per_m2": -3.48, "asymmetry": 0.07, "Vzz_axis": "along b (towards a neighbouring Te)"}}, "mean_isomer_shift_mm_per_s": 3.56}, "ground_state": {"method": "r²SCAN+rVV10", "program": "dft", "energy_above_hull_meV_per_atom": 29, "magnetic_order": "none"}, "notes_on_the_results": {"notes": ["By Löwdin's projections in the DFT code, Sn1's valence shell holds 1.89 s and 1.88 p electrons, of which the p orbital along the axis of Vzz holds 0.56 electrons, and the two across it 0.66 each on average; Sn2's valence shell holds 1.87 s and 1.91 p electrons, of which the p orbital along the axis of Vzz holds 0.66 electrons, and the two across it 0.62 each on average. These counts move charge from anions to cations, so they compare only between sites with like neighbours, and to about 0.03 electron. In our tests an imbalance of under 0.2 electron followed the gradient poorly. In a few test crystals an s electron was worth about +3.6 mm/s of shift, and a p electron −0.4.", "The remaining notes are on the crystal's structure and ground state.", "Another structure of this formula, one from the Materials Project in space group P-3m1, lies 9 meV per atom below the crystal.", "The ground state's bands, in r²SCAN+rVV10, touch or overlap only slightly, and that functional can close a real gap."]}, "run_times": {"this_property": ["r²SCAN+rVV10 single point with electric field gradients (6 atoms, 2,560 k-points): 87 s on 4 vCPUs (Intel Xeon).", "r²SCAN+rVV10 single point with electric field gradients on a coarser k-mesh as a check (6 atoms, 1,080 k-points): 34 s on 4 vCPUs (Intel Xeon).", "r²SCAN+rVV10 single point (6 atoms, 192 k-points): 24 s on 4 vCPUs (Intel Xeon).", "Together these used 9.7 vCPU-minutes."]}}